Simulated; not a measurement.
{"formula": "Fe14ZnSi", "space_group": "P4/mmm", "property": "magnetic ground state among collinear orders", "method": {"name": "r²SCAN", "program": "dft", "known_error": "On metals of V to Ni other than oxides and halides in our tests, it told rightly whether a magnet has a net moment or is an antiferromagnet in 82 of 96, made strong magnets' net moments 14% too large on average, and gave moments to 13 of 22 that have no magnetic order. Its competing phases and elements may have used any of our builds. Put on one zero, their energies agreed within 0.13 meV per atom in nine of ten, but about one magnetic run in fifty ended in another state."}, "notes": ["The moments are spins alone, and a site's is that within a sphere whose radius is about 0.4 of its atom's shortest bond.", "A label such as Fe1 counts that element's sites, in the structure's order.", "Moments that are too large can reverse the polarisation's sign, as they do in iron.", "r²SCAN puts the magnetic metals Cr, Fe and Co too low in energy beside many of their compounds, so one that has been made can seem unstable, most of all where that element is among its competing phases.", "In our tests r²SCAN made most magnetic metals' net moments too large, a few by over half. A weak moment can be several times too large, and even a large one may not be real."], "caution": "Some of these results are doubtful; see the notes after them.", "values": {"magnetic_order": "ferromagnetic", "kind_of_order_is_decided_in_this_method": true, "net_moment_μB_per_formula_unit": 35.77, "magnetisation_T": 2.23, "site_moments_μB": {"Fe1": 2.63, "Fe2": 2.65, "Fe3": 2.66, "Fe4": 2.82, "Fe5": 2.7, "Zn": -0.09, "Si": -0.12}, "spin_polarisation_at_fermi_level_percent": -39, "list_of_orders": [{"order": "parallel spins", "energy_meV_per_magnetic_atom": 0}, {"order": "spins opposed in none of the Fe2–Fe5 pairs at 2.46 Å, none of the Fe1–Fe5 pairs at 2.48 Å and half of the Fe3–Fe5 pairs at 2.49 Å", "energy_meV_per_magnetic_atom": 84}, {"order": "spins opposed in none of the Fe2–Fe5 pairs at 2.46 Å, all of the Fe1–Fe5 pairs at 2.48 Å and none of the Fe3–Fe5 pairs at 2.49 Å", "energy_meV_per_magnetic_atom": 97}, {"order": "spins opposed in all of the Fe2–Fe5 pairs at 2.46 Å, none of the Fe1–Fe5 pairs at 2.48 Å and none of the Fe3–Fe5 pairs at 2.49 Å", "energy_meV_per_magnetic_atom": 98}]}, "structure": {"cell": {"a": 5.744, "c": 5.676}, "sites": [["Fe", "1a", 0, 0, 0], ["Fe", "1c", 0.5, 0.5, 0], ["Fe", "2e", 0, 0.5, 0.5], ["Fe", "2f", 0, 0.5, 0], ["Fe", "8r", 0.2515, 0.2515, 0.2467], ["Zn", "1b", 0, 0, 0.5], ["Si", "1d", 0.5, 0.5, 0.5]], "relaxed_in": "r²SCAN", "starting_structure": "a calculated one from the Alexandria database"}, "ground_state": {"method": "r²SCAN", "program": "dft", "energy_above_hull_meV_per_atom": 16}, "notes_on_the_results": {"notes": ["By their coarse meshes of k-points, the list's energies can be several meV off.", "The polarisation is averaged over about 0.1 eV, and is negative since it favours the minority spin.", "This is the lowest state found from 26 collinear starts. The list's distances and energies, per Fe, are from rougher runs with fewer k-points, on the structure relaxed from parallel spins. With the two compared states relaxed and with the full k-points, the best other state of short period (spins opposed in none of the Fe2–Fe5 pairs at 2.46 Å, all of Fe1–Fe5 at 2.48 Å and none of Fe3–Fe5 at 2.49 Å) lies 96 meV per Fe higher. An order that turns over less often, as with two layers up and two down, or unevenly, as with one spin in four, lies closer to parallel spins, at +84 meV per Fe in the rougher runs, but isn't counted as the best other state. The list leaves out further states, from +178 up."]}}